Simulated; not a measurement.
{"formula": "Na3Ho2ErS6", "space_group": "C2/m", "property": "electric field gradients and quadrupole couplings", "method": {"name": "r²SCAN", "program": "our DFT code", "known_error": "In our tests on 74 crystals, 83 quadrupole couplings of various elements lay typically 10% from the measured ones, and within 25% four times in five, though small ones can be far off."}, "notes": ["The gradients are for atoms at rest. Vzz is the tensor's principal value of largest size. A coupling is the size of eQVzz/h, for the isotope's tabulated quadrupole moment Q (Stone, IAEA, INDC(NDS)-0833, 2021). A site's number counts its element's sites in the structure's order.", "Any hyperfine field from the 4f moments of Ho and Er is left out.", "The remaining notes are on the crystal's structure and ground state.", "Ho and Er are calculated as trivalent, with their 4f electrons held in the core, so those moments and levels are left out. Their PAW files are pslibrary's, regenerated with an added f projector that was set by agreement with VASP.", "The gap in r²SCAN is usually too narrow, but the 4f levels that are left out, above all Pr's and Tb's, can really lie inside a wide gap, and make the real one narrower still."], "structure": {"cell": {"a": 6.829, "b": 11.83, "c": 6.993, "beta": 109}, "sites": [["Na", "2a", 0, 0, 0], ["Na", "4g", 0, 0.3333, 0], ["Ho", "4h", 0, 0.1666, 0.5], ["Er", "2d", 0, 0.5, 0.5], ["S", "4i", 0.2434, 0, 0.7269], ["S", "8j", 0.2418, 0.3339, 0.7269]], "relaxed_in": "r²SCAN", "starting_structure": "a calculated one from the Alexandria database"}, "values": {"sites": {"Na1": {"Vzz_1e21_V_per_m2": -0.169, "asymmetry": 0.15, "Vzz_axis": "at 49° to its shortest bond (to S)", "isotope": "23Na", "quadrupole_coupling_size_MHz": 0.424, "highest_NQR_line_MHz": 0.213}, "Na2": {"Vzz_1e21_V_per_m2": -0.167, "asymmetry": 0.05, "Vzz_axis": "at 48° to its shortest bond (to S)", "isotope": "23Na", "quadrupole_coupling_size_MHz": 0.419, "highest_NQR_line_MHz": 0.209}, "Ho": {"Vzz_1e21_V_per_m2": null}, "Er": {"Vzz_1e21_V_per_m2": null}, "S1": {"Vzz_1e21_V_per_m2": 0.084, "asymmetry": 0.6, "isotope": "33S", "quadrupole_coupling_size_MHz": 0.141, "highest_NQR_line_MHz": 0.075}, "S2": {"Vzz_1e21_V_per_m2": 0.083, "asymmetry": 0.36, "isotope": "33S", "quadrupole_coupling_size_MHz": 0.14, "highest_NQR_line_MHz": 0.071}}}, "ground_state": {"method": "r²SCAN", "program": "our DFT code", "energy_above_hull_meV_per_atom": 0, "magnetic_order_without_4f_moments": "none"}, "notes_on_the_results": {"notes": ["In 10²¹ V/m², Vzz comes out as +3.05 (asymmetry 0.01) at Ho and +2.72 (asymmetry 0.02) at Er. That isn't given as a value, since the 4f electrons are frozen as a round shell, which leaves out their own gradient."]}, "run_times": {"this_property": ["Our DFT code, r²SCAN single point with electric field gradients (12 atoms, 160 k-points): 27 s on 4 vCPUs (Intel Xeon)."]}}